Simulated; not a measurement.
{"material": "I4₁/amd Sn(110) on P6₃/mmc Nb₂GaC(0001)", "family": "joints between two conductors", "design": {"substrate": "Nb2GaC", "film": "Sn", "fit": 1}, "method": "One abrupt interface between two stoichiometric slabs in vacuum, at 0 K, with the film strained to the substrate. Indices are on the axes of each space group's standard setting. Each crystal was relaxed beforehand in r²SCAN+rVV10 in VASP. The learned potential PET-MAD ranked its faces and endings, and with D3 chose the arrangement, and but for magnetic metals and some other magnets set the film's thinning and inner displacements and each slab's far face, which DFT holds as they are. r²SCAN+rVV10 in our DFT code (PAW, 480 eV, dipole correction) relaxed up to 6 Å on each side of the interface, and the same atoms of each slab alone, for up to three pairs of endings. The values are those of the pair with the highest work of separation less the cost of its two cuts, which is the potential's less what the bare slabs gain in DFT.", "check_against_measurements": {"summary": "The works were compared with published values for 30 pairs. The 6 pairs of solid elements, whose values rest on estimated surface energies, were 0.27 J/m² off (root mean square), but the 24 of a metal on a carbide, nitride or boride, mostly measured as liquid drops and then raised by 28% (the median by which the solid metals' calculated surface energies exceed their liquids' measured surface tensions), were 1.3 J/m² too high on average, and their differences hardly beat predicting none (1.15 against 1.26 J/m²). The work functions of 41 faces, nearly all of elements, were 0.31 eV off, and 0.11 eV too low on average. Works between other compounds, and the distance, are unchecked. About a fifth of the library was added after this comparison: most of its magnets, ordered alloys and semimetals, every crystal of over 24 atoms, and those with Pr, Nd or a noble gas.", "properties": {"work of separation": {"bar": "missed, with an error in a change of 1.18 J/m², against a bar of 0.45 and 1.44 for predicting no change", "least_change_taken_as_resolved": "1.45 J/m²"}, "contact potential": {"bar": "missed, with an error in a change of 0.41 eV, against a bar of 0.30 and 0.82 for predicting no change", "least_change_taken_as_resolved": "0.45 eV"}}}, "warnings": ["Nothing tests how far the two crystals would react in time, or whether this interface could be grown. Other faces, endings or oxygen contents can give very different values."], "caution": "Some of these results are doubtful; see the notes after them.", "substrate": {"formula": "Nb2GaC", "space_group": "P6_3/mmc", "lattice_lengths_A": [3.126, 3.126, 13.54], "face": "(0001)", "cells_in_the_ending": 1, "outer_planes_before_relaxing": "Nb, C at 1.2 Å, Nb at 2.5 Å", "on_the_relaxed_bare_face": "each element's outermost atom lies at a depth of 0.0 Å for Nb, 1.1 Å for C and 4.6 Å for Ga", "bare_work_function_eV": 4.76}, "film": {"formula": "Sn", "space_group": "I4_1/amd", "lattice_lengths_A": [5.836, 5.836, 3.185], "face": "(110)", "cells_in_the_ending": 1, "outer_planes_before_relaxing": "Sn, Sn at 2.1 Å", "note": "The lattice lengths are the unstrained crystal's, and the bare levels the strained film's.", "bare_work_function_eV": 4.5}, "fit": "4 cells of Sn(110) on 6 of Nb₂GaC(0001), with [001] along [11-20], in 50.8 Å² and 72 atoms; the film is strained by −1.6% and −1.9% in the plane and +1.4% along its normal", "values": {"work_of_separation_J_per_m2": 3.23, "shortest_distance_across_A": 2.87, "contact_potential_eV": -0.26}, "standard_errors": {}, "definitions": {"work_of_separation_J_per_m2": "The energy to part the interface into two relaxed slabs, with the film still strained.", "shortest_distance_across_A": "The shortest distance between an atom of the substrate and one of the film.", "contact_potential_eV": "The film's work function less the substrate's, on the bare faces that join."}, "search": ["the learned potential PET-MAD, with D3's dispersion, relaxed 32 placings of 2 pairs of endings, and has a work of separation of 3.27 J/m² for this one", "Nb₂GaC ends, before relaxing and in one cell of its face, in Nb, C at 1.2 Å, Nb at 2.5 Å", "Sn ends, before relaxing and in one cell of its face, in Sn, Sn at 2.1 Å"], "other_endings": [], "bonding": "shortest distance across 2.87 Å (Sn–Nb, the film's atom first); contacts within 1.17 times their covalent radii and 0.7 Å of both atoms' shortest: Sn–Nb 23.6 per nm² at 2.87–3.26 Å", "structure": {"cell_A": [[3.126, 0.0, 0.0], [0.0, 16.244, 0.0], [0.0, 0.0, 38.4]], "symbols": "Ga Nb C Nb Ga Nb C Nb Ga Nb C Nb Ga Nb C Nb Ga Nb C Nb Ga Nb C Nb Ga Nb C Nb Ga Nb C Nb Ga Nb C Nb Ga Nb C Nb Ga Nb C Nb Ga Nb C Nb Sn Sn Sn Sn Sn Sn Sn Sn Sn Sn Sn Sn Sn Sn Sn Sn Sn Sn Sn Sn Sn Sn Sn Sn", "substrate_atoms": 48, "positions_from_the_learned_potential_A": [[0.0, 1.8, 7.14], [1.56, 0.9, 9.24], [3.12, 16.24, 10.46], [3.12, 1.8, 11.69], [1.56, 0.9, 13.85], [0.01, 1.82, 15.99], [0.01, 16.24, 17.17], [1.58, 0.87, 18.4], [1.57, 4.51, 7.14], [3.12, 3.61, 9.24], [1.56, 2.71, 10.46], [1.56, 4.51, 11.69], [3.13, 3.61, 13.85], [1.57, 4.52, 16.02], [1.58, 2.71, 17.23], [0.02, 3.62, 18.45], [0.0, 7.22, 7.14], [1.56, 6.32, 9.24], [3.12, 5.41, 10.46], [3.12, 7.22, 11.69], [1.56, 6.32, 13.85], [3.12, 7.2, 16.0], [0.0, 5.42, 17.28], [1.56, 6.36, 18.46], [1.57, 9.92, 7.14], [3.12, 9.02, 9.24], [1.56, 8.12, 10.46], [1.56, 9.93, 11.69], [3.13, 9.02, 13.85], [1.55, 9.95, 16.0], [1.55, 8.12, 17.17], [3.11, 8.99, 18.4], [0.0, 12.63, 7.14], [1.56, 11.73, 9.24], [3.12, 10.83, 10.46], [3.12, 12.63, 11.69], [1.56, 11.73, 13.85], [3.12, 12.64, 16.03], [3.1, 10.83, 17.25], [1.54, 11.74, 18.48], [1.57, 15.34, 7.14], [3.12, 14.44, 9.24], [1.56, 13.54, 10.46], [1.56, 15.34, 11.69], [3.13, 14.44, 13.85], [1.57, 15.32, 16.0], [1.56, 13.54, 17.29], [3.12, 14.48, 18.47], [0.45, 6.49, 31.26], [2.79, 4.47, 29.24], [2.01, 6.5, 27.08], [1.2, 4.51, 25.02], [1.39, 6.57, 22.77], [1.62, 4.47, 20.76], [0.45, 14.62, 31.26], [2.79, 12.59, 29.24], [2.01, 14.62, 27.08], [1.01, 12.66, 24.99], [0.16, 14.69, 22.8], [3.04, 12.57, 20.8], [2.01, 10.56, 31.26], [1.23, 8.53, 29.24], [0.45, 10.56, 27.08], [2.67, 8.55, 25.01], [2.2, 10.67, 22.96], [1.51, 8.74, 20.79], [2.01, 2.43, 31.26], [1.23, 0.41, 29.24], [0.45, 2.44, 27.08], [2.55, 0.44, 25.04], [1.87, 2.47, 22.91], [0.07, 0.59, 20.8]], "relaxed_positions_A": [[0.0, 1.8, 7.14], [1.56, 0.9, 9.24], [3.12, 16.24, 10.46], [3.12, 1.8, 11.69], [1.56, 0.9, 13.85], [0.01, 1.83, 16.01], [0.0, 16.26, 17.21], [1.57, 0.89, 18.43], [1.57, 4.51, 7.14], [3.12, 3.61, 9.24], [1.56, 2.71, 10.46], [1.56, 4.51, 11.69], [3.13, 3.61, 13.85], [1.57, 4.53, 16.03], [1.58, 2.72, 17.25], [0.02, 3.62, 18.45], [0.0, 7.22, 7.14], [1.56, 6.32, 9.24], [3.12, 5.41, 10.46], [3.12, 7.22, 11.69], [1.56, 6.32, 13.85], [3.12, 7.23, 16.0], [0.01, 5.44, 17.29], [1.57, 6.37, 18.45], [1.57, 9.92, 7.14], [3.12, 9.02, 9.24], [1.56, 8.12, 10.46], [1.56, 9.93, 11.69], [3.13, 9.02, 13.85], [1.55, 9.96, 16.02], [1.55, 8.14, 17.2], [3.11, 9.01, 18.43], [0.0, 12.63, 7.14], [1.56, 11.73, 9.24], [3.12, 10.83, 10.46], [3.12, 12.63, 11.69], [1.56, 11.73, 13.85], [3.11, 12.64, 16.03], [3.1, 10.84, 17.26], [1.53, 11.74, 18.47], [1.57, 15.34, 7.14], [3.12, 14.44, 9.24], [1.56, 13.54, 10.46], [1.56, 15.34, 11.69], [3.13, 14.44, 13.85], [1.56, 15.35, 16.0], [1.55, 13.55, 17.28], [3.12, 14.49, 18.44], [0.48, 6.41, 31.36], [2.82, 4.39, 29.33], [2.04, 6.42, 27.17], [1.23, 4.41, 25.11], [1.45, 6.49, 22.86], [1.65, 4.4, 20.78], [0.48, 14.54, 31.36], [2.82, 12.51, 29.33], [2.04, 14.54, 27.17], [1.08, 12.55, 25.08], [0.1, 14.58, 22.91], [3.0, 12.54, 20.8], [2.05, 10.48, 31.36], [1.26, 8.45, 29.33], [0.48, 10.48, 27.17], [2.46, 8.53, 25.13], [2.13, 10.59, 23.01], [1.53, 8.62, 20.81], [2.05, 2.35, 31.36], [1.26, 0.33, 29.33], [0.48, 2.36, 27.17], [2.63, 0.37, 25.13], [2.1, 2.42, 23.02], [0.03, 0.38, 20.81]], "largest_force_eV_per_A": 0.053}, "notes_on_the_results": {"warnings": ["The joined cell has rearranged, moving an atom of Sn in Sn by 1.2 Å, and another search could end elsewhere."]}, "run_times": ["structure search with the learned potential PET-MAD and D3 (72 atoms): 78 s on 16 vCPUs (AMD EPYC).", "r²SCAN+rVV10 relaxation of a slab in our DFT code, 3 runs (24 to 72 atoms): 28 to 327 s each on 16 vCPUs (AMD EPYC, Intel Xeon).", "r²SCAN+rVV10 single point of a slab in our DFT code, 3 runs (24 to 72 atoms): 16 to 103 s each on 16 vCPUs (AMD EPYC)."]}